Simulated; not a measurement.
{"formula": "ScZr2Co", "space_group": "Pnma", "property": "magnetic ground state among collinear orders", "method": {"name": "r²SCAN", "program": "dft", "known_error": "On metals of V to Ni other than oxides and halides in our tests, it told rightly whether a magnet has a net moment or is an antiferromagnet in 82 of 96, made strong magnets' net moments 14% too large on average, and gave moments to 13 of 22 that have no magnetic order. Its competing phases and elements may have used any of our builds. Put on one zero, their energies agreed within 0.13 meV per atom in nine of ten, but about one magnetic run in fifty ended in another state."}, "notes": ["r²SCAN puts the magnetic metals Cr, Fe and Co too low in energy beside many of their compounds, so one that has been made can seem unstable, most of all where that element is among its competing phases."], "values": {"magnetic_order": "none", "kind_of_order_is_decided_in_this_method": true, "net_moment_μB_per_formula_unit": 0.0}, "structure": {"cell": {"a": 6.201, "b": 9.084, "c": 5.738}, "sites": [["Sc", "4c", 0.0322, 0.25, 0.146], ["Zr", "8d", 0.1711, 0.0638, 0.6806], ["Co", "4c", 0.3872, 0.25, 0.9191]], "relaxed_in": "r²SCAN", "starting_structure": "a calculated one from the Alexandria database"}, "ground_state": {"method": "r²SCAN", "program": "dft", "energy_above_hull_meV_per_atom": 64}, "notes_on_the_results": {"notes": ["No lower state came from starting with parallel or opposed spins."]}}